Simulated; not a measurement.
{"step": "SiI3CH3* → SiI2CH3* + I*", "face": "ScSi(010)", "about": "Part of a network of reactions for the thermal atomic layer deposition of ScSi on itself. The slab was cut from the crystal at rev-vdW-DF2's lattice (a = 3.975, b = 9.870, c = 3.658 Å), and is 7.6 Å thick, with its lowest 50% of atoms held and Sc and Si outermost. In rev-vdW-DF2 it had the lowest surface energy of 26 endings of 9 low-index faces that aren't polar, each in its smallest cell, at chemical potentials midway between those of the film's equilibria with its two neighbouring solids. In rev-vdW-DF2's tests of this slab with Cl, CO and an adatom, a finer k-mesh than the energies' moved an energy of adsorption by up to 0.01 eV (0.6%), a wider cell (where the site was the same) by 0.007 eV (0.3%), and more held layers by 0.02 eV (1.1%), where the percentages are of those energies' mean size. Its low work function can bring the program's warning of density in the vacuum, but 7.5 Å more vacuum moved the energies of HN(CH₃)₂, CH₃ and Br by at most 0.001 eV (0.1% of their binding).", "method": "Plane-wave PAW DFT in our DFT code. rev-vdW-DF2 made the structures and vibrations, from starts that learned potentials proposed, and r²SCAN+rVV10, optB88-vdW and RPBE are single points on those structures. optB88-vdW is close kin to rev-vdW-DF2, so their agreement shows little, and RPBE has no dispersion, so it binds large fragments too weakly. A star marks what is adsorbed. Each fragment is alone in its cell on a clean face, where a film that grows is crowded and rough. Energies are electronic, with no zero-point energy unless they say so. The slab is Sc32Si32, with its lowest 32 atoms held, in a cell of 1.16 nm² by 27.5 Å, with a dipole correction. Its k-mesh is 2×2 shifted for structures and 3×3 for energies, which are extrapolated from a Gaussian smearing of 0.2 eV. Each energy had a search for lower electronic states. rev-vdW-DF2's also tested for a magnet, and the other methods have spin only where it found one. Wavenumbers are with the slab held still, so by the reduced mass the stretch of a bond to one of its atoms is too low, by up to about half where that atom is much the lighter. Reactants and products are each at their lowest found, and apart, from runs that aren't among those timed here. For a metal complex that any cycle doses, a whole silane, H2, O2, O3 and N2O, that is only among the forms in which it lands from the gas. Free molecules and solids were relaxed in rev-vdW-DF2 too, in cells and meshes of their own, and each method has one cutoff for them and the slab. Atoms count as bonded within 1.22 times the sum of their covalent radii plus 0.1 Å, and hollows of different stacking aren't told apart.", "search": "The learned potential PET-MAD began 36 scans and 80 guesses with the bonds half made, and refined the lowest. Another learned potential climbed from 32 copies of the lowest tops. DFT tried 2 of the lowest paths, and a lower one may exist. Moves between sites and conformers are taken to be faster than the step. One calculator jumped between all these structures, which is the likely cause of any warning on its trajectory's energy.", "known_errors": ["Against 15 barriers of small molecules on Ru, Rh, Ir and NiAl, derived from measurements (three are those of functionals that match molecular beams, one of them RPBE), the mean absolute error was 0.41 eV (46% of the mean size) in rev-vdW-DF2, 0.50 (55%) in r²SCAN+rVV10, 0.35 (39%) in optB88-vdW and 0.16 (18%) in RPBE. On average rev-vdW-DF2 put the 7 from the gas 0.56 eV (77%) too low, the 5 splittings on the surface 0.29 eV (31%) too low and the 3 recombinations 0.28 eV (22%) too high. In rev-vdW-DF2, 29 differences between them of over 0.2 eV (0.87 on average) were 58% off, and 86% had the right sign. So rev-vdW-DF2 missed our pass mark (0.2 eV and 25%, with differences under 50% off and 85% right in sign). RPBE met it. Trends between faces are barely tested. No measured case had a halogen, a precursor or a large ligand, or was on Mo or a silicide.", "A random 162 steps were searched again on PET-MAD alone, about three times as hard and from another seed. In rev-vdW-DF2 its top was over 0.1 eV lower (about 14% of a typical barrier) in 24, and that much higher in 11. Only 10 of the lower ones were converged saddles that lead to the products, and those were at most 0.5 eV lower.", "As a test of the program alone, VASP made r²SCAN+rVV10 single points on the same structures for 1099 steps of smaller fragments without spin. Its barriers differed from our DFT code's by a mean 0.004 eV (0.6% of their mean size), and by at most 0.03."], "outcome": "The top is a saddle that was converged on DFT's forces, with a negative curvature along its mode. DFT relaxations from its two sides gave the structures before and after it. Those could stop at 0.05 eV/Å, so either may be a shelf and no true minimum. The Si–I distance is already 3.40 Å in the minimum before this saddle, which is past what counts as a bond. ", "top_above_the_free_molecule_eV": {"r²SCAN+rVV10": -2.86, "optB88-vdW": -3.07, "RPBE": -1.68, "signs": "agree"}, "rates": {"about": "By transition-state theory, at kT/h over the highest in free energy of the top and the two sides, with no tunnelling, diffusion or count of equivalent paths. Where two fragments meet, a constant is per site, and is to be multiplied by both coverages. The adsorbate's atoms vibrate harmonically on a rigid slab, with imaginary modes and those under 50 cm⁻¹ raised to that, which understates the entropy of what is loosely bound.", "°C": [200, 300, 400], "backward": {"rev-vdW-DF2_zero_point_change_to_the_top_eV": -0.01, "rev-vdW-DF2_prefactor_over_the_top_at_300_°C_per_s": "1.1e+12", "log10_rate_constant_per_s": {"rev-vdW-DF2": [-5.1, -2.1, 0.0], "r²SCAN+rVV10": [-6.2, -3.1, -0.8], "optB88-vdW": [-4.9, -1.9, 0.1], "RPBE": [-4.3, -1.5, 0.5], "range": [1.9, 1.6, 1.3], "range_without_RPBE": [1.3, 1.2, 0.9]}}}, "in_rev-vdW-DF2": {"apart": {"SiI2CH3*": "Si to 1 Sc; I to 1 Sc; I to 2 Sc", "I*": "I to 2 Sc"}, "along_the_path": {"before": {"eV_against_the_top_on_the_structures_mesh": -0.79, "parting_Si5–I7_Å": 3.4, "bonded": "C to 1 Sc; Si to 1 Sc; I to 2 Sc (×2)"}, "top": {"eV_against_the_top_on_the_structures_mesh": 0.0, "parting_Si5–I7_Å": 3.85, "bonded": "C to 1 Sc; H to 1 Sc; I to 2 Sc (×2)"}, "after": {"eV_against_the_top_on_the_structures_mesh": -0.96, "parting_Si5–I7_Å": 5.28, "bonded": "C to 1 Sc; H to 1 Sc; I to 2 Sc (×2); I to 1 Sc"}}, "at_the_top": {"bonds_to_the_slab_Å": {"C1–Sc(s)": [2.64], "H3–Sc(s)": [2.21], "I7–Sc(s)": [2.93, 3.05], "I8–Sc(s)": [3.02, 3.23]}, "own_bonds_Å": {"C1–H2": 1.11, "C1–H3": 1.11, "C1–H4": 1.1, "C1–Si5": 1.98, "Si5–I6": 2.55, "Si5–I8": 2.89}, "bader_charge_e": -1.46, "bader_charges_e": {"C1": -0.7, "H2": -0.04, "H3": -0.05, "H4": 0.04, "Si5": 1.01, "I6": -0.49, "I7": -0.66, "I8": -0.58}, "work_function_eV": {"clean": 2.93, "with_it": 4.68}, "d_band_centre_of_the_bonded_atoms_when_clean_eV": 1.38, "largest_move_of_a_slab_atom_Å": 0.2, "wavenumbers_cm-1": "21i 22 33 41 46 49 56 80 90 101 136 175 227 275 329 557 650 908 1089 1369 1422 2766 2887 3015", "structure_Å": "C1 0.00 0.00 2.64; H2 1.00 0.12 2.16; H3 -0.86 -0.09 1.93; H4 0.03 -0.89 3.28; Si5 -0.46 1.60 3.70; I6 0.91 0.95 5.76; I7 -4.03 0.68 2.59; I8 1.49 3.43 2.60; Sc(s) 0.24 -0.58 0.08; Sc(s) -2.76 2.04 0.17; Sc(s) -5.10 -0.51 0.14; Sc(s) 2.66 2.19 0.11; Sc(s) -0.14 4.74 0.14"}}, "notes": ["SiI3CH3* has no energy, as it relaxed to SiI2CH3* + I*."], "doubts": ["Some of these results are doubtful; see the notes after them."], "notes_on_the_results": {"doubts": ["On PET-MAD the molecule broke as it landed in 105 of 112 tries, so it probably also has a faster way to split than this one."]}, "run_times": ["a search for a fragment's poses with the learned potential PET-MAD (72 atoms): 882 s on 16 vCPUs (AMD EPYC).", "a search for a step's saddles with the learned potential PET-MAD (72 atoms): 2,478 s on 16 vCPUs (AMD EPYC).", "rev-vdW-DF2 search for a saddle and its ends in our DFT code, with the learned potential PET-MAD choosing the steps, 2 runs (72 atoms): 1,343 to 1,592 s each on 16 vCPUs (AMD EPYC, Intel Xeon).", "rev-vdW-DF2 relaxation of a slab in our DFT code (64 atoms): 66 s on 16 vCPUs (Intel Xeon).", "rev-vdW-DF2 single point on a slab in our DFT code, with a search for lower electronic states, 3 runs (64 to 72 atoms): 44 to 578 s each on 16 vCPUs (Intel Xeon).", "r²SCAN+rVV10 single point on a slab in our DFT code, with a search for lower electronic states, 2 runs (64 to 72 atoms): 309 to 414 s each on 16 vCPUs (Intel Xeon).", "optB88-vdW single point on a slab in our DFT code, with a search for lower electronic states, 2 runs (64 to 72 atoms): 56 to 57 s each on 16 vCPUs (AMD EPYC, Intel Xeon).", "RPBE single point on a slab in our DFT code, with a search for lower electronic states, 2 runs (64 to 72 atoms): 38 to 84 s each on 16 vCPUs (AMD EPYC).", "searches for saddles and their ends with a learned potential, and not DFT (72 atoms): 61 s on one shared H100.", "rev-vdW-DF2 force constants of an adsorbate by finite differences in our DFT code, 2 runs (72 atoms): 286 to 429 s each on 16 vCPUs (AMD EPYC)."]}